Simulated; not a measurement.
{"material": "amorphous SiO₂/largely crystalline HfO₂ with an oxide layer of 75% Sc and 25% Zr", "family": "dipole layers between amorphous silica and largely crystalline hafnia", "design": {"dopant": "Sc", "codopant": "Zr", "share": 25}, "added_cations_1e14_per_cm2": {"Sc": 5.44, "Zr": 1.81}, "method": "Learned potentials made this structure. NEP89 quenched the two films, and PET-MAD relaxed them, and then, with every mass set to 25 u, melted the middle of the stack at 5000 K, held it at 3200 K for 4.5 ps, cooled it to 1400 K in 9 ps and then to 100 K, and relaxed it. r²SCAN at 500 eV (PAW, Γ point, dipole correction) then relaxed it for up to 12 steps, towards 0.12 eV/Å. Atoms tagged 0 stayed where the potentials put them, and those tagged 2 moved as one body. The undoped stacks' and crystalline oxides' values were calculated beforehand in the DFT code, with the same PAW files. A threshold shift is the vacuum step of a blank, which is the same stack with a layer of HfO₂, less this stack's.", "check_against_measurements": "This method missed its check: for six elements, differences between mean shifts were 0.32 V off, where 0.25 was allowed and predicting no change gives 0.44. That supports a large change's direction, and not its size. The other quantities are unchecked. Measured with Sc alone, in other stacks: −0.05 V for a whole film of its oxide, with fixed charge taken out (Adachi et al., ECS Transactions 11(4), 157, 2007). No measured shift was compared for Zr.", "limits": "There is no silicon channel, gate metal or fixed charge, and the layer was put at the interface by hand. The potentials have no explicit long-range electrostatics. PET-MAD's energies favour large dipoles more than r²SCAN's do, so it probably exaggerates differences between layers. The slab's free faces can set its gap. The melt's height is fixed by an assumed volume for each oxide, which the added thickness mostly repeats.", "note": "This is one small glass. Its step scatters from glass to glass by 0.6 to 1.2 V, depending on the layer, so only the mean of many is a prediction. A state's shares are as the DFT code divides it among the atoms, and another division would give other shares.", "zero_of_the_shifts": "The blank only adds HfO₂ to HfO₂, which should shift nothing, yet its vacuum step lies 0.26 ± 0.05 V from that of the stack with no layer, for an unknown cause. So the zero of these shifts is unsure by about that much, and those from the blank were mostly more negative than the measured ones. This layer's mean shift is negative from the blank and positive from the stack with no layer, so the calculation doesn't show which way it moves a threshold.", "threshold_shift_of_all_cells_V": {"mean": -0.124, "standard_error": 0.065, "cells": 127, "mean_from_the_stack_with_no_layer": 0.14}, "r2SCAN": {"vacuum_step_hafnia_less_silica_eV": -1.159, "slab_gap_eV": 4.111, "highest_filled_state_shares": {"O": 0.96, "Si": 0.0, "Hf": 0.04, "Sc": 0.0, "Zr": 0.0}, "lowest_empty_state_shares": {"O": 0.4, "Si": 0.0, "Hf": 0.59, "Sc": 0.01, "Zr": 0.0}, "threshold_shift_V": -0.136, "largest_force_left_eV_per_angstrom": 0.088, "dopants": {"Sc": {"effective_coordination_number": 4.9, "oxygen_bond_angstrom": 2.086, "share_of_its_oxygens_on_Si": 0.52, "share_of_its_oxygens_on_Hf": 0.52}, "Zr": {"effective_coordination_number": 5.66, "oxygen_bond_angstrom": 2.093, "share_of_its_oxygens_on_Si": 0.5, "share_of_its_oxygens_on_Hf": 0.42}}, "Si_O_Si_bridges": 40, "oxygens_on_one_Si": 16, "O_O_bonds": 0}, "structure_from_the_learned_potentials": {"cell_angstrom": [10.5, 10.5, 29.0], "elements": "O O Si O O O O Si O O O Si O O O Si O Si Si O O O O O O O Si O Si Si O O O Si O O Si O Si O Si O O O O Si O O Si O Si O O O O Si O O Si O O Si Si O O Si Si O Si Si O O O O Hf O O O O O O O O O Hf Hf O Hf Hf O O Hf O Hf O O O Hf O Hf Hf O O O O O O Hf Hf O O O Hf Hf O O Hf O Hf O O Hf O O O Hf O O O O Hf Hf O Hf O O O Hf O O O O Hf Hf O O O Sc O O Zr Sc O O O O O Sc O O Zr Sc Sc O Sc", "tags": "100010011000011001001011001001101010111110011001111100111000010011110011221211122212221211122112112121212221221112121211222212211112221121112121111111111111111111111", "positions_angstrom": [[6.437, 8.942, 10.054], [10.329, 9.98, 5.571], [3.38, 1.358, 6.274], [6.757, 5.049, 8.468], [0.855, 9.535, 10.033], [6.169, 8.656, 5.771], [4.841, 9.188, 7.953], [3.508, 8.072, 11.747], [9.832, 9.302, 16.395], [3.032, 5.545, 5.346], [8.821, 7.913, 5.647], [7.364, 7.682, 6.314], [7.902, 3.769, 6.499], [1.494, 3.305, 12.399], [3.093, 2.048, 10.582], [0.332, 0.782, 6.389], [10.494, 8.426, 7.679], [4.139, 2.014, 9.322], [10.331, 9.633, 8.768], [9.469, 2.91, 8.495], [8.61, 7.492, 10.568], [4.723, 3.605, 9.095], [5.691, 5.383, 10.965], [5.02, 0.668, 9.731], [10.488, 4.592, 6.791], [1.016, 7.548, 5.38], [10.266, 3.555, 9.722], [3.54, 8.05, 6.008], [9.413, 3.357, 6.934], [5.899, 5.155, 12.607], [7.545, 4.662, 12.717], [0.295, 0.471, 7.993], [0.551, 2.249, 10.202], [10.304, 8.426, 6.049], [3.88, 8.634, 10.265], [1.853, 0.997, 5.954], [0.911, 9.726, 11.635], [10.093, 9.032, 12.222], [1.67, 2.129, 11.329], [9.318, 4.247, 10.809], [8.128, 3.515, 11.656], [9.912, 2.078, 6.067], [6.963, 6.157, 6.01], [6.964, 3.221, 10.536], [0.839, 4.695, 9.273], [3.625, 4.202, 6.112], [1.872, 6.428, 7.511], [4.642, 8.744, 12.729], [7.822, 8.4, 9.423], [5.8, 6.473, 13.48], [6.035, 4.337, 9.762], [1.108, 0.786, 12.161], [3.558, 1.579, 7.881], [3.666, 2.724, 5.422], [7.057, 10.295, 14.144], [5.021, 9.535, 9.513], [3.572, 1.158, 14.632], [4.324, 0.111, 5.807], [2.386, 6.914, 6.028], [5.187, 4.408, 6.479], [7.48, 7.823, 7.914], [9.339, 7.58, 12.069], [4.714, 9.126, 6.352], [2.556, 3.998, 7.335], [10.362, 6.358, 12.518], [0.708, 8.463, 15.997], [7.279, 1.041, 15.138], [6.241, 2.24, 14.945], [6.7, 4.818, 6.856], [1.29, 4.928, 7.747], [2.259, 9.067, 12.26], [8.798, 9.691, 9.236], [6.378, 5.717, 23.59], [1.127, 8.471, 21.829], [3.824, 3.74, 18.367], [1.119, 5.743, 21.638], [8.239, 7.522, 13.267], [4.852, 7.778, 18.012], [2.521, 7.202, 19.695], [4.631, 8.473, 21.818], [4.63, 0.498, 21.633], [6.378, 0.467, 23.585], [5.031, 4.227, 16.523], [2.875, 5.718, 23.584], [9.88, 9.591, 22.127], [8.126, 1.754, 23.222], [5.336, 5.159, 18.888], [8.126, 7.002, 23.22], [0.523, 2.17, 19.418], [7.119, 0.566, 16.784], [10.381, 4.058, 19.942], [4.627, 1.755, 23.216], [4.626, 3.221, 21.827], [4.143, 0.687, 19.453], [2.625, 2.12, 19.272], [9.877, 8.155, 23.654], [0.256, 2.785, 17.596], [7.223, 1.458, 18.618], [6.375, 8.158, 23.641], [4.632, 6.862, 19.72], [4.627, 7.008, 23.211], [6.993, 8.081, 15.896], [6.375, 2.908, 23.651], [5.284, 2.381, 18.98], [1.123, 3.218, 21.826], [9.874, 5.714, 23.59], [8.133, 8.468, 21.829], [1.185, 8.813, 19.175], [9.872, 4.337, 22.12], [9.874, 2.906, 23.647], [10.3, 7.012, 19.073], [1.981, 4.872, 17.665], [8.632, 7.476, 16.761], [2.874, 4.339, 22.12], [9.856, 9.219, 20.078], [2.881, 8.157, 23.641], [6.797, 4.868, 17.331], [9.881, 0.465, 23.599], [1.32, 3.731, 16.093], [7.95, 6.254, 18.3], [2.875, 2.907, 23.647], [2.88, 9.59, 22.116], [8.133, 0.492, 21.642], [4.628, 5.742, 21.634], [2.95, 4.584, 20.035], [1.126, 1.754, 23.219], [2.882, 0.466, 23.583], [6.045, 10.38, 19.291], [8.85, 1.498, 15.161], [6.393, 7.596, 20.309], [8.328, 7.701, 19.761], [6.377, 4.339, 22.121], [8.124, 3.214, 21.827], [1.124, 7.004, 23.218], [9.192, 1.244, 18.917], [3.044, 2.692, 16.661], [8.125, 5.742, 21.638], [1.218, 5.614, 19.412], [3.002, 6.581, 12.049], [2.838, 9.744, 20.034], [1.123, 0.496, 21.638], [1.516, 8.114, 17.338], [6.384, 9.59, 22.116], [5.782, 9.25, 17.243], [8.77, 2.316, 12.465], [10.404, 4.153, 14.531], [4.101, 0.057, 17.534], [3.443, 9.786, 14.105], [2.61, 4.46, 14.647], [10.385, 7.092, 15.474], [6.322, 8.383, 13.99], [9.117, 5.706, 14.169], [1.742, 9.398, 15.138], [1.063, 0.229, 18.043], [7.828, 8.771, 18.179], [7.605, 3.228, 17.825], [4.839, 9.108, 15.331], [10.225, 2.211, 13.816], [0.899, 1.702, 15.439], [4.939, 3.985, 13.145], [4.418, 3.087, 14.894], [2.484, 0.726, 16.491], [9.92, 0.876, 16.896], [8.02, 5.649, 15.818], [1.787, 5.224, 12.984]]}, "structure_after_r2SCAN": {"cell_angstrom": [10.5, 10.5, 29.0], "elements": "O O Si O O O O Si O O O Si O O O Si O Si Si O O O O O O O Si O Si Si O O O Si O O Si O Si O Si O O O O Si O O Si O Si O O O O Si O O Si O O Si Si O O Si Si O Si Si O O O O Hf O O O O O O O O O Hf Hf O Hf Hf O O Hf O Hf O O O Hf O Hf Hf O O O O O O Hf Hf O O O Hf Hf O O Hf O Hf O O Hf O O O Hf O O O O Hf Hf O Hf O O O Hf O O O O Hf Hf O O O Sc O O Zr Sc O O O O O Sc O O Zr Sc Sc O Sc", "tags": "100010011000011001001011001001101010111110011001111100111000010011110011221211122212221211122112112121212221221112121211222212211112221121112121111111111111111111111", "positions_angstrom": [[6.428, 8.972, 10.045], [10.329, 9.98, 5.571], [3.38, 1.358, 6.274], [6.757, 5.049, 8.468], [0.853, 9.52, 10.018], [6.169, 8.656, 5.771], [4.841, 9.188, 7.953], [3.472, 8.084, 11.675], [9.725, 9.484, 16.266], [3.032, 5.545, 5.346], [8.821, 7.913, 5.647], [7.364, 7.682, 6.314], [7.902, 3.769, 6.499], [1.436, 3.337, 12.347], [3.084, 2.082, 10.561], [0.332, 0.782, 6.389], [10.494, 8.426, 7.679], [4.141, 2.029, 9.316], [10.331, 9.633, 8.768], [9.469, 2.91, 8.495], [8.616, 7.535, 10.503], [4.723, 3.605, 9.095], [5.683, 5.48, 10.891], [5.02, 0.687, 9.729], [10.488, 4.592, 6.791], [1.016, 7.548, 5.38], [10.254, 3.559, 9.724], [3.54, 8.05, 6.008], [9.413, 3.357, 6.934], [5.857, 5.251, 12.532], [7.494, 4.72, 12.66], [0.295, 0.471, 7.993], [0.524, 2.242, 10.197], [10.304, 8.426, 6.049], [3.834, 8.672, 10.204], [1.853, 0.997, 5.954], [0.885, 9.75, 11.612], [10.023, 9.141, 12.185], [1.664, 2.149, 11.306], [9.298, 4.272, 10.793], [8.076, 3.554, 11.615], [9.912, 2.078, 6.067], [6.963, 6.157, 6.01], [6.917, 3.256, 10.512], [0.843, 4.687, 9.274], [3.625, 4.202, 6.112], [1.872, 6.428, 7.511], [4.589, 8.808, 12.631], [7.808, 8.446, 9.395], [5.771, 6.562, 13.415], [6.008, 4.374, 9.745], [1.157, 0.792, 12.127], [3.558, 1.579, 7.881], [3.666, 2.724, 5.422], [6.976, 10.436, 14.044], [5.011, 9.558, 9.504], [3.45, 1.311, 14.463], [4.324, 0.111, 5.807], [2.386, 6.914, 6.028], [5.187, 4.408, 6.479], [7.48, 7.823, 7.914], [9.303, 7.676, 12.004], [4.714, 9.126, 6.352], [2.556, 3.998, 7.335], [10.33, 6.47, 12.436], [0.593, 8.666, 15.801], [7.17, 1.204, 15.017], [6.126, 2.396, 14.809], [6.7, 4.818, 6.856], [1.29, 4.928, 7.747], [2.196, 9.021, 12.215], [8.785, 9.734, 9.194], [6.104, 6.025, 23.338], [0.854, 8.779, 21.577], [3.651, 3.954, 18.192], [0.846, 6.051, 21.386], [8.176, 7.617, 13.165], [4.657, 7.949, 17.755], [2.248, 7.47, 19.475], [4.358, 8.781, 21.565], [4.356, 0.806, 21.38], [6.104, 0.775, 23.333], [4.872, 4.402, 16.373], [2.601, 6.026, 23.331], [9.606, 9.899, 21.874], [7.852, 2.062, 22.97], [5.133, 5.368, 18.736], [7.853, 7.311, 22.967], [0.354, 2.459, 19.258], [7.006, 0.765, 16.672], [10.145, 4.373, 19.689], [4.354, 2.064, 22.964], [4.352, 3.53, 21.575], [3.955, 0.914, 19.231], [2.445, 2.367, 19.103], [9.604, 8.464, 23.402], [0.094, 3.015, 17.421], [7.069, 1.654, 18.519], [6.102, 8.466, 23.389], [4.366, 7.098, 19.475], [4.354, 7.316, 22.959], [6.91, 8.19, 15.783], [6.102, 3.216, 23.398], [5.101, 2.592, 18.793], [0.85, 3.527, 21.574], [9.601, 6.022, 23.338], [7.86, 8.776, 21.577], [0.96, 9.092, 18.918], [9.599, 4.646, 21.867], [9.6, 3.214, 23.395], [10.041, 7.28, 18.578], [1.801, 5.121, 17.428], [8.588, 7.604, 16.7], [2.6, 4.647, 21.867], [9.621, 9.386, 19.851], [2.607, 8.466, 23.388], [6.628, 5.054, 17.187], [9.607, 0.774, 23.346], [1.199, 3.896, 15.927], [7.69, 6.439, 18.204], [2.601, 3.215, 23.394], [2.607, 9.898, 21.863], [7.859, 0.8, 21.389], [4.355, 6.051, 21.382], [2.692, 4.875, 19.789], [0.852, 2.062, 22.966], [2.608, 0.774, 23.331], [5.867, 10.587, 19.187], [8.731, 1.686, 15.046], [6.101, 7.862, 20.091], [8.04, 7.912, 19.59], [6.104, 4.647, 21.869], [7.85, 3.523, 21.574], [0.851, 7.313, 22.966], [9.057, 1.476, 18.777], [2.897, 2.852, 16.504], [7.851, 6.05, 21.385], [0.976, 5.893, 19.116], [2.985, 6.585, 11.932], [2.596, 10.014, 19.797], [0.849, 0.804, 21.385], [1.463, 8.392, 17.121], [6.11, 9.899, 21.864], [5.661, 9.417, 17.074], [8.68, 2.314, 12.375], [10.32, 4.291, 14.356], [3.974, 0.25, 17.337], [3.37, 9.923, 13.938], [2.518, 4.61, 14.498], [10.285, 7.274, 15.324], [6.278, 8.503, 13.906], [9.02, 5.836, 14.079], [1.604, 9.602, 14.914], [0.91, 0.475, 17.868], [7.629, 8.974, 18.002], [7.422, 3.429, 17.736], [4.755, 9.274, 15.176], [10.146, 2.33, 13.697], [0.769, 1.855, 15.309], [4.856, 4.096, 13.012], [4.295, 3.222, 14.756], [2.337, 0.872, 16.288], [9.755, 1.082, 16.772], [7.978, 5.783, 15.752], [1.689, 5.304, 12.85]]}, "run_times": ["melt and quench of 2 cells with the learned potential PET-MAD, 64 runs (165 atoms): 1,986 to 4,777 s each on 4 vCPUs (AMD EPYC, Intel Xeon).", "r²SCAN relaxation, 128 runs (165 atoms): 116 to 967 s each on 16 vCPUs (AMD EPYC, Intel Xeon).", "HSE06 single point, 4 runs (165 atoms): 430 to 681 s each on 16 vCPUs (AMD EPYC)."]}